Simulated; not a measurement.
{"title": "Infrared bands of the groups that end fluorinated β-Ga₂O₃(010), with 2.9 terminal F and 8.7 bridging F per nm²", "sort": "a face's ending", "surface": "fluorinated β-Ga₂O₃(010), with 2.9 terminal F and 8.7 bridging F per nm²", "series": [{"series": "faces that are ended with F", "what_changes": "the surface", "here": "fluorinated β-Ga₂O₃(010), with 2.9 terminal F and 8.7 bridging F per nm²"}], "method": {"structures": "The slab was cut from the bulk crystal, with 6 planes, of which the lowest 2 are held. Some of the top layer's O were each exchanged for two F, at places that were sought with the learned potential PET-MAD and ranked in r²SCAN+rVV10. Its back has the same ending, which is held too. r²SCAN+rVV10 in our DFT code relaxed the slab. The periodic cell is 11.59 by 12.21 Å at 104°, with about 10 Å of vacuum along z. For this record each method relaxed all but the 48 held atoms again, in that same cell, by our quasi-Newton optimiser on VASP's forces, to 0.015 eV/Å unless a doubt says otherwise.", "dft": "Plane-wave PAW DFT in VASP 6.6.1, with a cutoff of 520 eV, the Γ point alone, Gaussian smearing of 0.01 eV, a dipole correction, and no spin unless a note says so. A value is r²SCAN+rVV10's unless it names another method.", "vibrations": "Each method's force constants are from central differences of its forces, at ±0.03 Å, or ±0.015 Å for an H on C, N, O, F or another H. Only the atoms whose positions are listed move: the top's ending groups, and usually the atoms that hold them. The others are held in place, and atoms that a translation of the slab relates share their constants.", "bands": "A band gathers nearby modes with one assignment, and gives their summed intensity and their mean wavenumber, weighted by the intensities of r²SCAN+rVV10's modes. Another method's modes, and those with every moving H replaced by D, are matched by overlap, and left out where that is poor. Modes under 300 cm⁻¹ aren't given, nor the slab's own, nor most that are dark because like groups move out of phase. A band's coupling is the kinetic energy that the held neighbours would have as free masses, as a share of its own. It's stated from 4%, where the band is less sure, and the band is left out from 8%, or from 30% for a ligand's own motion. Some that are given still lie among the slab's own phonons, and would mix with them.", "assignments": "Our code makes the assignments, by each bond's share of the potential energy and the bends' kinetic energies. Shares are rough for bends, and for bonds in a ring or a bridge, so a name with a share under half is unsure too. “On” lists a group's bonded neighbours, and a dash says nothing of a bond's order. Symmetric and antisymmetric compare a bridge's bonds to like atoms, and otherwise the like bonds of the atom that is named first. A skeletal bend changes the directions of the named atom's bonds to heavy atoms. Its share is scaled down above 1100 cm⁻¹, where such motion is mostly recoil. A force constant is the Cartesian one between the bond's two atoms, along the bond, and not a valence one.", "intensities": "An intensity is the usual double-harmonic one, per mole of cells, for only the named directions of the field. The normal one is from the slope of the whole cell's dipole, so it includes the slab's screening, and is that for a field in the vacuum. The in-plane one sums both directions, from PBEsol's Born charges by perturbation theory, with no dipole correction. These are rough on so few k-points, and what their sum misses zero by is taken off the slab's own heavy atoms."}, "known_errors": ["Against 27 measured bands of groups on oxides and nitrides, mostly as powders or films, r²SCAN+rVV10's wavenumbers (with anharmonicity for stretches of H, and otherwise harmonic) are a median 1.5% off, or 27 cm⁻¹, with 11 too high. 25 are within 6%, and the worst is 9% off. Of 24 differences of 20 cm⁻¹ or more between like bands, 19 have the right sign, and their median error is 60%. 2 more measured bands couldn't be matched with a calculated one. 1 hadn't finished, and couldn't turn the verdict. That missed our marks, which were a median of 2.5%, nine in ten within 6%, four signs in five, and differences to 50%.", "Intensities weren't checked on surfaces. In 21 measured bands of 8 small gases, r²SCAN+rVV10's are a median 18% off, and lie between 0.7 and 1.6 times the measured ones, which are themselves unsure by 10 to 20%.", "On 10 structures, letting one more shell of atoms move moved the bands above 1200 cm⁻¹ by a median of under 0.1% (at most 0.9%), and moved or split the lower ones by a median 0.7% (at most 7.4%). The former's intensities of over 10 km/mol changed by a median of under 1% (at most 87%).", "On 10 structures, a cutoff of 800 eV with finer grids (or on a metal a finer k-mesh and semicore shells) moved the bands above 1200 cm⁻¹ by a median 0.4% (at most 0.9%), and moved or split the lower ones by a median 0.2% (at most 2.1%). The former's intensities of over 10 km/mol changed by a median 3% (at most 25%).", "Wavenumbers are unscaled, and are for this one structure at rest, with its periodic images moving in phase. Overtones, Fermi resonances, line widths, temperature, other conformers and sites, and coupling to groups that are held are all left out."], "doubts": ["Some of these results are doubtful; see the notes after them."], "on_this_surface": {"moving_atoms": "Ga₁₆F₁₆", "modes_given": "8 of 96", "bands": [{"assignment": "Ga–F stretch of F on Ga", "at": "F133 F134 F135 F136", "modes": 4, "harmonic_per_cm": {"r²SCAN+rVV10": 680, "rev-vdW-DF2": 653, "PBEsol": 669}, "range_per_cm": [674, 683], "by_field_per_cm": {"normal": 683, "in_plane": 674}, "normal_intensity_km_per_mol": {"r²SCAN+rVV10": 130, "rev-vdW-DF2": 120, "PBEsol": 120}, "in_plane_intensity_km_per_mol": {"PBEsol": 80}, "bond_Å": {"r²SCAN+rVV10": 1.755, "rev-vdW-DF2": 1.764, "PBEsol": 1.749}, "force_constant_eV_per_Å2": 23.2}, {"assignment": "antisymmetric Ga–F stretch of F on two Ga", "at": "F121 F122 F123 F124", "modes": 4, "harmonic_per_cm": {"r²SCAN+rVV10": 549, "rev-vdW-DF2": 519, "PBEsol": 529}, "range_per_cm": [542, 552], "normal_intensity_km_per_mol": {"r²SCAN+rVV10": 63, "rev-vdW-DF2": 55, "PBEsol": 54}, "in_plane_intensity_km_per_mol": {"PBEsol": 420}, "bond_Å": {"r²SCAN+rVV10": 1.852, "rev-vdW-DF2": 1.867, "PBEsol": 1.852}, "force_constant_eV_per_Å2": 12.1}], "strongest_left_out_for_their_coupling": ["antisymmetric Ga–F stretch of F on two Ga", "Ga–F stretch of F on two Ga", "skeletal bend at Ga on three F and two O", "symmetric Ga–F stretch of F on two Ga"], "agreement": "rev-vdW-DF2's wavenumbers lie a mean 4.7% below r²SCAN+rVV10's, and it agrees on the order of 1 of 1 pair of bands 20 to 200 cm⁻¹ apart. PBEsol's wavenumbers lie a mean 2.6% below r²SCAN+rVV10's, and it agrees on the order of 1 of 1 pair of bands 20 to 200 cm⁻¹ apart.", "positions_Å": "Ga93 5.86 4.87 12.17; Ga94 23.09 18.85 12.17; Ga95 11.66 4.87 12.17; Ga96 17.29 18.85 12.17; Ga97 15.92 13.77 12.34; Ga98 13.02 9.95 12.33; Ga99 21.72 13.77 12.34; Ga100 7.23 9.95 12.33; F109 14.37 14.00 13.59; F110 14.57 9.71 13.59; F111 8.78 9.71 13.59; F112 20.17 14.00 13.59; Ga117 5.52 7.91 13.66; Ga118 23.43 15.81 13.67; Ga119 17.63 15.81 13.67; Ga120 11.32 7.91 13.66; F121 5.89 5.95 13.67; F122 23.06 17.77 13.67; F123 17.26 17.77 13.67; F124 11.68 5.95 13.66; Ga125 12.94 12.77 14.01; Ga126 16.01 10.95 14.02; Ga127 10.21 10.95 14.02; Ga128 18.74 12.77 14.01; F129 14.47 11.86 14.87; F130 20.27 11.86 14.87; F131 11.57 11.86 15.06; F132 17.37 11.86 15.06; F133 4.74 7.78 15.23; F134 24.21 15.94 15.23; F135 18.41 15.94 15.23; F136 10.54 7.78 15.23"}, "notes_on_the_results": {"doubts": ["r²SCAN+rVV10's force constants on this surface are noisy, as two that should be equal differ by 0.8 eV/Å²."]}, "run_times": ["r²SCAN+rVV10 relaxation in VASP, after a rough warm-up in PBEsol (136 atoms): 3,183 s on 32 vCPUs (AMD EPYC).", "r²SCAN+rVV10 force constants and dipole derivatives by finite differences in VASP, after a rough warm-up in PBEsol, 4 runs (136 atoms): 6,031 to 17,888 s each on 32 vCPUs (AMD EPYC).", "rev-vdW-DF2 relaxation in VASP, after a rough warm-up in PBEsol (136 atoms): 836 s on 32 vCPUs (AMD EPYC).", "rev-vdW-DF2 force constants and dipole derivatives by finite differences in VASP, after a rough warm-up in PBEsol, 4 runs (136 atoms): 3,356 to 5,632 s each on 32 vCPUs (AMD EPYC).", "PBEsol relaxation in VASP, after a rough warm-up in PBEsol (136 atoms): 933 s on 16 vCPUs (AMD EPYC).", "PBEsol force constants and dipole derivatives by finite differences in VASP, after a rough warm-up in PBEsol, 4 runs (136 atoms): 3,276 to 3,861 s each on 16 vCPUs (AMD EPYC, Intel Xeon).", "PBEsol Born charges by perturbation theory in VASP, after a rough warm-up in PBEsol (136 atoms): 12,179 s on 16 vCPUs (AMD EPYC)."]}